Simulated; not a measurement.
{"material": "amorphous SiO₂/largely crystalline HfO₂ with an oxide layer of 75% Mo and 25% Gd", "family": "dipole layers between amorphous silica and largely crystalline hafnia", "design": {"dopant": "Mo", "codopant": "Gd", "share": 25}, "added_cations_1e14_per_cm2": {"Gd": 1.81, "Mo": 5.44}, "method": "Learned potentials made this structure. NEP89 quenched the two films, and PET-MAD relaxed them, and then, with every mass set to 25 u, melted the middle of the stack at 5000 K, held it at 3200 K for 4.5 ps, cooled it to 1400 K in 9 ps and then to 100 K, and relaxed it. r²SCAN in VASP at 420 eV (PAW, Γ point, dipole correction) then relaxed it for up to 12 steps, towards 0.12 eV/Å. Atoms tagged 0 stayed where the potentials put them, and those tagged 2 moved as one body. A threshold shift is the vacuum step of a blank, which is the same stack with a layer of HfO₂, less this stack's. The learned potential is poor for open 4f shells, so it melted Y in place of Gd, and only the DFT relaxation tells the two apart. There Gd is trivalent, with its 4f electrons held in the core, so their levels are left out of the gap. Our DFT code has no PAW file of Eu, Gd or Yb with 4f in the core, so VASP calculated these cells. The undoped ones are our DFT code's.", "check_against_measurements": "This method missed its check: for six elements, differences between mean shifts were 0.32 V off, where 0.25 was allowed and predicting no change gives 0.44. That supports a large change's direction, and not its size. The other quantities are unchecked. Measured with Gd alone, in other stacks: about −0.35 V from a cap of unknown dose, though +0.11 V without the gate's silicon overlayer (Caraveo-Frescas et al., Applied Physics Letters, 2012). No measured shift was compared for Mo.", "limits": "There is no silicon channel, gate metal or fixed charge, and the layer was put at the interface by hand. The potentials have no explicit long-range electrostatics. PET-MAD's energies favour large dipoles more than r²SCAN's do, so it probably exaggerates differences between layers. The slab's free faces can set its gap. The melt's height is fixed by an assumed volume for each oxide, which the added thickness mostly repeats.", "note": "This is one small glass. Its step scatters from glass to glass by 0.6 to 1.2 V, depending on the layer, so only the mean of many is a prediction. A state's shares are of its weight inside VASP's PAW spheres, and another division would give other shares.", "zero_of_the_shifts": "The blank only adds HfO₂ to HfO₂, which should shift nothing, yet its vacuum step lies 0.26 ± 0.05 V from that of the stack with no layer, for an unknown cause. So the zero of these shifts is unsure by about that much, and those from the blank were mostly more negative than the measured ones.", "threshold_shift_of_all_cells_V": {"mean": -0.372, "standard_error": 0.076, "cells": 127, "mean_from_the_stack_with_no_layer": -0.111}, "r2SCAN": {"vacuum_step_hafnia_less_silica_eV": 0.488, "slab_gap_eV": 2.721, "highest_filled_state_shares": {"O": 0.98, "Si": 0.0, "Hf": 0.02, "Mo": 0.0, "Gd": 0.01}, "lowest_empty_state_shares": {"O": 0.55, "Si": 0.44, "Hf": 0.0, "Mo": 0.01, "Gd": 0.0}, "threshold_shift_V": -1.754, "largest_force_left_eV_per_angstrom": 0.128, "dopants": {"Gd": {"effective_coordination_number": 4.63, "oxygen_bond_angstrom": 2.264, "share_of_its_oxygens_on_Si": 0.5, "share_of_its_oxygens_on_Hf": 0.2}, "Mo": {"effective_coordination_number": 4.19, "oxygen_bond_angstrom": 1.813, "share_of_its_oxygens_on_Si": 0.08, "share_of_its_oxygens_on_Hf": 0.65}}, "Si_O_Si_bridges": 43, "oxygens_on_one_Si": 9, "O_O_bonds": 0}, "structure_from_the_learned_potentials": {"cell_angstrom": [10.5, 10.5, 30.0], "elements": "O O Si O O O O O O Si Si O Si Si Si O O O Si O O O Si O O O Si Si O O Si O O O Si O Si O O Si O O O O O Si O Si O Si Si O O Si Si Si O O O O O Si O O O O Si Si O O O O Hf O O Hf Hf O O Hf O O O Hf O O O O O O O O O Hf O O O Hf Hf O O Hf O Hf O O Hf O Hf O Hf O O O Hf O Hf Hf O O O O O Hf Hf O Hf Hf Hf Hf O O O O O O Hf O O O O Hf O O O O Mo O O Gd O O Mo O O O Mo O Mo O O Gd O O O O O O Mo O Mo O O", "tags": "01111011100000101111101111100001011011100010001001100011011011101101010121122121111122211211222211222111122221212111122222112112111111221122222211111111111111111111111111111", "positions_angstrom": [[4.499, 5.243, 7.856], [1.891, 1.774, 11.228], [5.797, 4.565, 14.214], [7.516, 7.297, 12.401], [4.488, 1.101, 11.8], [5.368, 9.921, 7.686], [6.907, 4.73, 13.032], [9.83, 1.086, 11.857], [0.107, 8.309, 12.253], [0.792, 3.009, 8.507], [7.914, 2.068, 6.232], [8.447, 5.785, 8.365], [2.76, 0.124, 5.492], [0.438, 2.083, 5.722], [8.409, 6.453, 9.791], [2.792, 8.955, 5.078], [0.699, 9.514, 10.017], [9.78, 7.3, 9.926], [0.394, 4.847, 13.077], [8.549, 9.322, 10.957], [2.489, 1.346, 13.712], [0.823, 3.657, 5.337], [2.233, 9.186, 10.485], [6.078, 1.021, 9.709], [0.066, 3.499, 12.249], [7.17, 0.982, 12.205], [0.338, 2.231, 11.35], [3.788, 9.513, 7.879], [1.086, 4.467, 7.788], [6.609, 2.054, 5.227], [2.963, 7.455, 5.909], [7.111, 7.444, 9.876], [4.731, 3.863, 5.602], [8.592, 2.301, 13.931], [3.395, 4.489, 8.833], [4.02, 1.155, 5.073], [2.682, 6.257, 11.362], [8.384, 5.685, 16.465], [5.949, 9.371, 11.338], [8.201, 5.135, 6.908], [9.337, 1.757, 5.479], [6.716, 5.608, 6.339], [9.043, 10.228, 13.965], [8.079, 3.522, 6.936], [2.84, 0.066, 7.111], [6.01, 0.874, 8.102], [2.617, 3.101, 8.801], [5.057, 2.26, 5.76], [9.622, 5.495, 6.138], [8.623, 0.982, 12.991], [5.92, 0.518, 11.288], [3.342, 8.028, 7.386], [1.396, 0.926, 5.032], [5.08, 5.308, 6.327], [2.915, 0.935, 12.238], [8.039, 5.735, 12.477], [7.493, 1.018, 7.423], [6.89, 8.65, 14.559], [3.324, 5.244, 10.197], [1.676, 6.366, 5.926], [2.386, 7.582, 10.524], [7.224, 8.388, 11.213], [10.45, 2.726, 9.788], [4.261, 6.503, 5.529], [3.362, 9.693, 9.429], [8.311, 5.304, 10.92], [0.707, 5.04, 6.275], [10.041, 8.65, 10.818], [0.707, 1.94, 7.304], [1.381, 5.619, 12.006], [5.08, 1.998, 7.372], [4.43, 3.785, 13.956], [9.036, 4.767, 23.43], [4.091, 8.546, 17.259], [2.038, 0.256, 21.297], [3.785, 2.18, 24.535], [7.285, 2.181, 24.537], [1.217, 10.084, 16.118], [5.534, 6.13, 24.91], [1.784, 4.132, 19.374], [0.656, 6.166, 20.016], [3.197, 5.579, 18.995], [9.004, 10.29, 21.283], [7.088, 1.048, 20.86], [0.281, 8.904, 23.153], [9.038, 3.325, 24.959], [3.784, 8.903, 23.15], [10.094, 1.868, 16.393], [3.864, 6.51, 12.429], [3.789, 6.181, 22.951], [5.431, 10.153, 21.274], [1.029, 0.846, 18.775], [7.279, 8.902, 23.152], [9.029, 10.016, 23.437], [7.283, 6.183, 22.951], [9.03, 0.881, 24.909], [3.094, 2.526, 19.687], [7.38, 6.18, 20.862], [5.532, 10.02, 23.44], [7.289, 3.653, 23.143], [2.034, 3.323, 24.953], [9.084, 3.788, 19.43], [0.432, 2.949, 20.326], [3.947, 1.069, 20.868], [5.575, 2.258, 20.908], [0.285, 6.184, 22.95], [5.537, 4.769, 23.428], [5.533, 0.884, 24.916], [0.282, 7.426, 24.54], [4.398, 0.478, 18.863], [3.783, 7.427, 24.54], [7.121, 10.326, 19.266], [9.029, 8.571, 24.964], [8.857, 4.774, 21.265], [8.608, 8.905, 19.62], [2.356, 4.8, 21.271], [6.78, 4.918, 17.305], [0.283, 2.18, 24.533], [2.033, 6.128, 24.906], [3.787, 3.652, 23.141], [2.033, 0.881, 24.906], [0.281, 0.932, 22.95], [7.478, 5.085, 19.19], [5.47, 9.087, 18.831], [7.279, 7.427, 24.541], [8.081, 3.206, 17.659], [8.085, 2.349, 15.832], [2.033, 10.015, 23.434], [10.063, 6.438, 17.146], [3.699, 6.322, 20.877], [9.362, 9.958, 17.808], [5.503, 5.48, 21.261], [1.634, 7.099, 17.509], [0.28, 8.973, 20.086], [3.791, 0.932, 22.952], [2.033, 8.57, 24.962], [0.224, 0.981, 20.774], [8.71, 1.965, 20.117], [7.28, 0.933, 22.953], [0.285, 3.653, 23.139], [5.53, 8.574, 24.968], [2.037, 4.767, 23.428], [9.033, 6.13, 24.908], [5.536, 3.327, 24.954], [6.926, 8.663, 17.245], [9.466, 5.639, 13.267], [0.218, 0.44, 17.257], [3.376, 6.095, 15.939], [5.353, 3.238, 17.902], [2.708, 3.081, 14.983], [2.03, 7.414, 14.283], [5.45, 6.109, 14.622], [3.984, 2.177, 17.906], [5.291, 6.191, 17.654], [1.124, 4.483, 14.445], [4.11, 7.882, 19.668], [3.477, 6.894, 17.551], [2.541, 3.303, 17.425], [0.446, 7.47, 21.083], [2.132, 7.657, 21.638], [6.835, 7.888, 19.899], [0.438, 9.006, 14.163], [0.046, 4.623, 18.197], [9.48, 8.172, 15.74], [4.355, 8.662, 14.3], [9.214, 7.346, 18.537], [9.007, 7.554, 21.278], [2.542, 9.854, 11.936], [3.796, 7.094, 14.234], [7.439, 0.525, 16.015], [7.847, 9.19, 15.797], [3.913, 1.47, 16.324], [6.58, 3.786, 15.479]]}, "structure_after_r2SCAN": {"cell_angstrom": [10.5, 10.5, 30.0], "elements": "O O Si O O O O O O Si Si O Si Si Si O O O Si O O O Si O O O Si Si O O Si O O O Si O Si O O Si O O O O O Si O Si O Si Si O O Si Si Si O O O O O Si O O O O Si Si O O O O Hf O O Hf Hf O O Hf O O O Hf O O O O O O O O O Hf O O O Hf Hf O O Hf O Hf O O Hf O Hf O Hf O O O Hf O Hf Hf O O O O O Hf Hf O Hf Hf Hf Hf O O O O O O Hf O O O O Hf O O O O Mo O O Gd O O Mo O O O Mo O Mo O O Gd O O O O O O Mo O Mo O O", "tags": "01111011100000101111101111100001011011100010001001100011011011101101010121122121111122211211222211222111122221212111122222112112111111221122222211111111111111111111111111111", "positions_angstrom": [[4.499, 5.243, 7.856], [1.892, 1.89, 11.23], [5.834, 4.871, 14.212], [7.593, 7.488, 12.376], [4.479, 1.198, 11.805], [5.368, 9.921, 7.686], [6.906, 4.946, 12.983], [9.812, 1.287, 11.904], [0.054, 8.614, 12.241], [0.792, 3.009, 8.507], [7.914, 2.068, 6.232], [8.447, 5.785, 8.365], [2.76, 0.124, 5.492], [0.438, 2.083, 5.722], [8.433, 6.564, 9.751], [2.792, 8.955, 5.078], [0.694, 9.667, 9.946], [9.778, 7.456, 9.881], [0.433, 5.044, 13.055], [8.524, 9.498, 10.821], [2.435, 1.368, 13.708], [0.823, 3.657, 5.337], [2.205, 9.289, 10.44], [6.063, 1.085, 9.7], [0.148, 3.686, 12.213], [7.154, 1.183, 12.2], [0.348, 2.385, 11.36], [3.788, 9.513, 7.879], [1.086, 4.467, 7.788], [6.609, 2.054, 5.227], [2.963, 7.455, 5.909], [7.119, 7.542, 9.848], [4.731, 3.863, 5.602], [8.55, 2.658, 13.894], [3.404, 4.514, 8.862], [4.02, 1.155, 5.073], [2.678, 6.408, 11.33], [8.517, 6.366, 16.55], [5.971, 9.5, 11.348], [8.201, 5.135, 6.908], [9.337, 1.757, 5.479], [6.716, 5.608, 6.339], [9.035, 10.583, 14.02], [8.079, 3.522, 6.936], [2.84, 0.066, 7.111], [6.01, 0.874, 8.102], [2.612, 3.128, 8.824], [5.057, 2.26, 5.76], [9.622, 5.495, 6.138], [8.58, 1.297, 13.026], [5.924, 0.639, 11.298], [3.342, 8.028, 7.386], [1.396, 0.926, 5.032], [5.08, 5.308, 6.327], [2.907, 1.026, 12.221], [8.082, 5.913, 12.469], [7.493, 1.018, 7.423], [6.971, 9.04, 14.672], [3.262, 5.334, 10.178], [1.676, 6.366, 5.926], [2.339, 7.691, 10.438], [7.246, 8.528, 11.167], [10.433, 2.783, 9.784], [4.261, 6.503, 5.529], [3.378, 9.764, 9.417], [8.371, 5.456, 10.92], [0.707, 5.04, 6.275], [10.022, 8.828, 10.77], [0.707, 1.94, 7.304], [1.337, 5.85, 11.958], [5.08, 1.998, 7.372], [4.517, 3.976, 14.04], [9.131, 5.532, 23.449], [4.271, 9.227, 17.277], [2.139, 0.985, 21.335], [3.88, 2.945, 24.555], [7.38, 2.946, 24.557], [1.343, 10.639, 16.174], [5.629, 6.894, 24.93], [1.912, 4.805, 19.424], [0.76, 6.947, 20.051], [3.315, 6.24, 19.02], [9.074, 11.013, 21.326], [7.197, 1.761, 20.894], [0.376, 9.668, 23.173], [9.132, 4.089, 24.979], [3.879, 9.667, 23.17], [10.234, 2.424, 16.287], [3.849, 6.685, 12.382], [3.884, 6.946, 22.971], [5.54, 10.888, 21.32], [1.13, 1.546, 18.78], [7.374, 9.666, 23.172], [9.124, 10.78, 23.456], [7.378, 6.947, 22.971], [9.125, 1.646, 24.929], [3.224, 3.23, 19.707], [7.477, 6.877, 20.871], [5.627, 10.784, 23.46], [7.384, 4.417, 23.163], [2.129, 4.087, 24.973], [9.2, 4.479, 19.468], [0.556, 3.622, 20.338], [4.059, 1.791, 20.906], [5.68, 2.962, 20.934], [0.38, 6.948, 22.97], [5.632, 5.534, 23.448], [5.628, 1.649, 24.936], [0.376, 8.191, 24.56], [4.486, 1.137, 18.937], [3.878, 8.192, 24.559], [7.221, 11.031, 19.303], [9.124, 9.335, 24.984], [8.969, 5.501, 21.282], [8.702, 9.611, 19.655], [2.429, 5.523, 21.296], [6.936, 5.514, 17.308], [0.378, 2.944, 24.553], [2.127, 6.892, 24.926], [3.882, 4.416, 23.161], [2.128, 1.645, 24.926], [0.376, 1.697, 22.97], [7.573, 5.742, 19.206], [5.601, 9.782, 18.858], [7.374, 8.191, 24.56], [8.257, 3.835, 17.652], [8.22, 2.876, 15.851], [2.127, 10.779, 23.454], [10.206, 7.128, 17.238], [3.78, 7.028, 20.9], [9.463, 10.619, 17.852], [5.595, 6.221, 21.288], [1.779, 7.777, 17.516], [0.36, 9.764, 20.144], [3.886, 1.697, 22.972], [2.128, 9.335, 24.982], [0.323, 1.663, 20.797], [8.814, 2.68, 20.166], [7.375, 1.697, 22.973], [0.38, 4.417, 23.159], [5.625, 9.338, 24.988], [2.132, 5.531, 23.448], [9.128, 6.894, 24.928], [5.63, 4.091, 24.974], [7.071, 9.306, 17.325], [9.485, 5.775, 13.281], [0.343, 1.047, 17.276], [3.46, 6.803, 15.938], [5.472, 3.862, 17.912], [2.74, 3.217, 14.971], [2.018, 7.79, 14.099], [5.439, 6.423, 14.482], [4.095, 2.803, 17.923], [5.395, 6.789, 17.569], [1.238, 4.701, 14.379], [4.236, 8.52, 19.629], [3.645, 7.577, 17.594], [2.651, 3.857, 17.386], [0.544, 8.234, 21.139], [2.26, 8.398, 21.633], [6.938, 8.577, 19.916], [0.62, 9.54, 14.079], [0.186, 5.314, 18.274], [9.661, 8.765, 15.799], [4.395, 9.013, 14.167], [9.345, 8.061, 18.596], [9.095, 8.257, 21.291], [2.512, 9.961, 11.89], [3.793, 7.449, 14.174], [7.576, 1.062, 16.02], [7.977, 9.707, 15.818], [4.105, 1.958, 16.388], [6.732, 4.31, 15.51]]}, "run_times": ["melt and quench of 2 cells with the learned potential PET-MAD, 64 runs (173 atoms): 2,677 to 6,083 s each on 4 vCPUs (AMD EPYC, Intel Xeon).", "r²SCAN relaxation in VASP, 128 runs (173 atoms): 1,698 to 10,120 s each on 16 vCPUs (AMD EPYC, Intel Xeon).", "HSE06 single point in VASP, 4 runs (173 atoms): 1,449 to 2,208 s each on 16 vCPUs (AMD EPYC, Intel Xeon)."]}